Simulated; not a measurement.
{"formula": "Ba6Au5Bi", "space_group": "Immm", "property": "Mössbauer parameters", "of": {"nucleus": "197Au"}, "method": {"name": "r²SCAN", "program": "dft", "known_error": "Those of linear gold(I) were 11 to 38% too small, and those of square-planar gold(III) up to 1.9 mm/s off, most of all where the measured one is near zero."}, "notes": ["Spin–orbit coupling is left out, which can move the gradients at and beside Au and Bi. In our tests it moved some heavy elements' by next to nothing, and Bi's in Bi₂Se₃ by over half.", "The line was fitted to shifts from −1.47 to +2.45 mm/s, so one outside that range may be further off."], "values": {"sites": {"Au1": {"isomer_shift_mm_per_s": null, "quadrupole_splitting_mm_per_s": -1.79, "Vzz_1e21_V_per_m2": -16.9, "asymmetry": 0.07, "Vzz_axis": "along c"}, "Au2": {"isomer_shift_mm_per_s": null, "quadrupole_splitting_mm_per_s": 0.11, "Vzz_1e21_V_per_m2": 1.01, "asymmetry": 0.6, "Vzz_axis": "along c"}, "Au3": {"isomer_shift_mm_per_s": null, "quadrupole_splitting_mm_per_s": 0.48, "Vzz_1e21_V_per_m2": 4.47, "asymmetry": 0.31, "Vzz_axis": "along c"}}}, "structure": {"cell": {"a": 5.699, "b": 8.121, "c": 17.263}, "sites": [["Ba", "4g", 0, 0.2393, 0], ["Ba", "8l", 0, 0.2534, 0.3295], ["Au", "2b", 0, 0.5, 0.5], ["Au", "4i", 0, 0, 0.1676], ["Au", "4j", 0.5, 0, 0.3331], ["Bi", "2c", 0.5, 0.5, 0]], "relaxed_in": "r²SCAN", "starting_structure": "a calculated one from the Alexandria database"}, "ground_state": {"method": "r²SCAN", "program": "dft", "energy_above_hull_meV_per_atom": 56, "magnetic_order": "none"}, "notes_on_the_results": {"notes": ["The parameters are for atoms at rest. Velocities are for the γ ray of 77.3 keV. The splitting has the sign of eQVzz, for the ground level's tabulated quadrupole moment Q of +547 mb (Stone, IAEA, INDC(NDS)-0833, 2021). A site's number counts its element's sites in the structure's order.", "At Au1 the isomer shift comes out as +7.33 mm/s.", "At Au2 the isomer shift comes out as +7.25 mm/s.", "At Au3 the isomer shift comes out as +7.30 mm/s.", "By Löwdin's projections in the DFT code, Au1's d orbitals hold 9.74 electrons, and dxy + dx²−y² − (dxz + dyz)/2 − dz² is +0.01, with z along the axis of Vzz; Au2's d orbitals hold 9.73 electrons, and dxy + dx²−y² − (dxz + dyz)/2 − dz² is 0.00, with z along the axis of Vzz; Au3's d orbitals hold 9.75 electrons, and dxy + dx²−y² − (dxz + dyz)/2 − dz² is 0.00, with z along the axis of Vzz. These counts move charge from anions to cations, so they compare only between sites with like neighbours, and to about 0.03 electron. A positive imbalance makes Vzz more positive, but uneven p orbitals, which aren't counted, often outweigh it.", "The isomer shift is against a source in Pt, from the density at the nucleus by a straight line that is fitted to the measured shifts of 12 sites. It misses those by nearly a fifth of their range, so the shift isn't given as a value."]}, "run_times": {"this_property": ["r²SCAN single point with electric field gradients (12 atoms, 480 k-points): 3.4 min on 4 vCPUs (Intel Xeon).", "r²SCAN single point with electric field gradients on a coarser k-mesh as a check (12 atoms, 240 k-points): 40 s on 4 vCPUs (Intel Xeon).", "r²SCAN single point (12 atoms, 240 k-points): 27 s on 16 vCPUs (Intel Xeon).", "Together these used 23 vCPU-minutes."]}}